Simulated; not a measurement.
{"material": "amorphous Si₆₈H₁₃N₁₂B₇ at 2.071 g/cm³", "family": "covalent amorphous films", "design": {"base": "Si", "second": "H", "second_percent": 13, "third": "B", "third_percent": 7, "fourth": "N", "fourth_percent": 12, "packing": 87}, "nominal_atomic_percent": {"B": 7.0, "H": 13.0, "N": 12.0, "Si": 68.0}, "method": "One cell of this glass, which learned potentials quenched from the melt and DFT then relaxed. One cell's values scatter about the glass's. Springs hindered gas molecules from forming while it was hot, and where there is Si they also hinder any O from bonding to C or H. The density is an input. So fast a quench leaves far more dangling bonds than a real film has, and the composition may really crystallise or unmix. VASP then calculated the cells in r²SCAN+rVV10 at one k-point, without spin. A cell counts as relaxed if no force is over 0.15 eV/Å. A learned potential proposes how the ions follow a strain or a field, and directions in which it slides are pinned. That can leave one cell's modulus a fifth too high. The moduli are Voigt's averages, an upper bound. Neighbours are counted within 0.4 Å of the sum of their covalent radii but not across four-membered rings, and their means are over the atoms other than hydrogen. The mean bond length averages each kind of bond's median, and leaves out bonds to hydrogen. The formation energy is from the elements' crystals and molecules, whose runs had their own cutoff and k-meshes, with no correction. The electrons' responses are plain r²SCAN's. The spectrum is of independent electrons on a finer mesh, with the empty bands raised by HSE06's shift. The index is at 633 nm, from ε∞ in a finite field, with that spectrum's dispersion. A defect's absorption can pull a cell's index below √ε∞.", "check_against_measurements": {"summary": "Against measurements on deposited films, at their measured densities, this method's mean error, and its root-mean-square error in a change, were: Young's modulus 15% high and 31% (9 cases, and 4 with no value); index 31% high and 76% (10 cases, and 7 with no value); dielectric constant κ 4% low and 23% (13 cases, and 1 with no value). Over amorphous materials of all sorts, they were 1% high and 2% for 50 bond lengths, and 1% high and 13% for 53 coordination numbers. The index did no better than predicting no change. No formation energy or thermal conductivity was compared.", "properties": {"Young's modulus": {"bar": "missed, with an error in a change of 31%, against a bar of 22% and 143% for predicting no change", "least_change_taken_as_resolved": "37%"}, "dielectric constant κ": {"bar": "missed, with an error in a change of 23%, against a bar of 15% and 40% for predicting no change", "least_change_taken_as_resolved": "27%"}, "mean bond length": {"bar": "missed, with an error in a change of 2.7% among films, against a bar of 2% and 22% for predicting no change", "least_change_taken_as_resolved": "4%"}, "mean coordination number": {"bar": "missed, with an error in a change of 13% (15% among films), against a bar of 10% and 69% for predicting no change", "least_change_taken_as_resolved": "17%"}}, "failed": {"refractive index": "an error in a change of 76%, against a bar of 3.5% and 18% for predicting no change"}}, "atoms_in_the_cell": {"B": 8, "H": 14, "N": 14, "Si": 76}, "density_g_per_cm3": 2.071, "youngs_modulus_gpa": 102.823, "mean_coordination": 3.816, "mean_bond_length_angstrom": 2.183, "formation_energy_ev_per_atom": -0.01, "pressure_gpa": -2.212, "static_dielectric_constant": 12.213, "refractive_index": 3.374, "bulk_modulus_gpa": 59.097, "shear_modulus_gpa": 42.488, "electronic_dielectric_constant": 10.011, "hse06_gap_between_levels_at_gamma_ev": 0.856, "failures": [], "structure_from_the_learned_potential": {"cubic_cell_side_angstrom": 12.492, "positions_angstrom": {"B": [[0.782, 3.102, 10.116], [1.858, 3.889, 7.078], [9.321, 6.467, 11.192], [2.241, 3.697, 5.504], [7.062, 5.644, 11.347], [1.659, 3.154, 4.085], [3.173, 0.159, 3.488], [11.783, 11.333, 2.091]], "H": [[11.197, 12.026, 10.248], [8.871, 7.586, 11.166], [11.162, 10.65, 11.71], [8.142, 0.901, 11.809], [9.827, 3.61, 9.161], [2.49, 8.623, 0.523], [0.574, 2.916, 11.28], [5.692, 12.173, 11.586], [0.552, 0.39, 10.829], [8.491, 0.126, 7.201], [2.544, 2.558, 12.09], [6.839, 8.877, 0.883], [5.788, 11.712, 2.22], [10.649, 10.954, 2.298]], "N": [[0.857, 6.035, 11.4], [3.135, 0.233, 11.186], [4.018, 10.075, 11.605], [5.987, 4.801, 11.889], [10.603, 6.316, 10.584], [5.71, 8.426, 9.821], [8.426, 5.447, 11.717], [2.88, 7.827, 10.29], [3.588, 5.277, 10.974], [4.898, 7.43, 12.305], [4.566, 2.725, 10.486], [1.878, 2.295, 9.58], [1.246, 10.734, 12.071], [12.45, 4.155, 9.547]], "Si": [[8.449, 7.619, 3.869], [4.477, 11.636, 10.927], [3.252, 6.899, 3.461], [2.758, 7.374, 6.941], [5.876, 2.309, 1.487], [6.777, 0.322, 2.45], [4.452, 11.385, 8.618], [0.954, 6.46, 0.641], [5.901, 5.24, 8.315], [5.65, 2.316, 6.376], [12.157, 10.524, 0.319], [1.445, 6.857, 4.966], [6.721, 1.001, 4.737], [8.383, 11.971, 4.061], [5.845, 3.016, 11.702], [6.724, 6.95, 9.707], [8.004, 2.277, 11.254], [1.976, 8.464, 8.913], [10.99, 11.718, 8.818], [0.076, 7.255, 8.105], [4.535, 5.723, 12.319], [11.765, 9.071, 6.773], [8.5, 7.272, 8.032], [5.772, 9.442, 8.346], [1.442, 1.063, 4.188], [10.034, 9.642, 8.408], [5.724, 7.972, 1.291], [3.904, 1.935, 2.749], [7.743, 9.766, 4.906], [8.831, 4.21, 5.813], [10.746, 7.488, 3.0], [11.045, 1.69, 6.133], [4.159, 3.378, 4.692], [12.254, 8.482, 4.538], [4.251, 4.288, 9.707], [0.313, 11.137, 7.416], [4.837, 8.369, 6.515], [11.184, 4.043, 6.124], [11.89, 5.473, 2.287], [8.173, 6.397, 5.873], [2.083, 2.036, 7.81], [12.016, 0.73, 2.747], [4.116, 0.747, 7.188], [0.158, 4.742, 7.871], [4.457, 12.203, 4.994], [12.275, 8.399, 1.337], [7.479, 3.983, 2.103], [3.045, 1.923, 10.861], [11.141, 4.152, 0.432], [4.374, 8.464, 10.99], [8.332, 2.803, 3.979], [4.998, 5.551, 4.222], [10.574, 7.413, 9.185], [8.842, 3.981, 0.166], [5.347, 9.915, 4.826], [8.773, 2.559, 9.086], [0.014, 2.637, 1.484], [2.274, 6.197, 10.367], [2.823, 10.831, 2.529], [6.738, 6.238, 2.69], [0.358, 4.721, 4.482], [2.68, 10.082, 0.304], [4.29, 8.98, 2.941], [5.867, 6.331, 6.217], [0.596, 10.031, 2.956], [1.619, 11.869, 10.841], [10.074, 1.164, 4.043], [2.756, 5.291, 8.138], [2.921, 5.559, 1.563], [7.95, 9.503, 7.361], [0.643, 0.704, 6.384], [11.912, 5.185, 10.91], [2.15, 3.377, 2.141], [9.658, 0.83, 7.813], [2.124, 10.765, 8.809], [7.323, 3.536, 7.545]]}}, "structure_relaxed_by_dft": {"cubic_cell_side_angstrom": 12.492, "positions_angstrom": {"B": [[0.752, 3.13, 10.098], [1.799, 3.936, 7.074], [9.318, 6.494, 11.288], [2.14, 3.734, 5.515], [7.056, 5.662, 11.392], [1.846, 3.132, 4.055], [3.17, 0.127, 3.462], [11.815, 11.334, 2.056]], "H": [[11.204, 12.136, 10.239], [8.898, 7.622, 11.372], [11.165, 10.681, 11.649], [8.145, 0.885, 11.755], [9.811, 3.635, 9.105], [2.487, 8.612, 0.537], [0.541, 2.935, 11.267], [5.693, 12.206, 11.578], [0.552, 0.394, 10.8], [8.488, 0.104, 7.195], [2.497, 2.575, 12.071], [6.883, 8.828, 0.863], [5.794, 11.65, 2.217], [10.666, 11.024, 2.318]], "N": [[0.845, 6.02, 11.439], [3.133, 0.249, 11.161], [4.015, 10.084, 11.596], [5.979, 4.796, 11.916], [10.583, 6.355, 10.63], [5.699, 8.413, 9.812], [8.42, 5.446, 11.759], [2.864, 7.826, 10.291], [3.595, 5.288, 10.95], [4.881, 7.435, 12.303], [4.542, 2.76, 10.459], [1.85, 2.327, 9.563], [1.259, 10.728, 12.044], [12.407, 4.186, 9.547]], "Si": [[8.432, 7.593, 3.892], [4.477, 11.648, 10.92], [3.257, 6.905, 3.472], [2.763, 7.368, 6.948], [5.891, 2.255, 1.452], [6.762, 0.275, 2.474], [4.442, 11.348, 8.611], [0.923, 6.466, 0.667], [6.042, 5.215, 8.368], [5.615, 2.273, 6.346], [12.149, 10.531, 0.263], [1.45, 6.885, 4.977], [6.787, 1.051, 4.712], [8.397, 11.952, 4.098], [5.84, 3.019, 11.655], [6.79, 6.979, 9.757], [8.011, 2.268, 11.221], [1.964, 8.456, 8.918], [11.023, 11.727, 8.831], [0.054, 7.281, 8.146], [4.524, 5.724, 12.308], [11.747, 9.092, 6.792], [8.509, 7.281, 8.048], [5.759, 9.405, 8.327], [1.475, 1.05, 4.214], [10.037, 9.668, 8.427], [5.736, 7.964, 1.272], [3.907, 1.888, 2.702], [7.765, 9.75, 4.937], [8.833, 4.196, 5.78], [10.751, 7.483, 3.004], [11.032, 1.681, 6.125], [4.138, 3.351, 4.615], [12.247, 8.5, 4.56], [4.287, 4.341, 9.653], [0.339, 11.148, 7.413], [4.844, 8.338, 6.5], [11.168, 4.025, 6.149], [11.898, 5.44, 2.311], [8.183, 6.384, 5.893], [2.048, 2.055, 7.796], [12.061, 0.715, 2.77], [4.08, 0.729, 7.196], [0.089, 4.798, 7.868], [4.415, 12.187, 4.985], [12.244, 8.412, 1.318], [7.464, 3.959, 2.098], [3.028, 1.948, 10.844], [11.133, 4.128, 0.429], [4.363, 8.463, 10.976], [8.362, 2.796, 3.954], [4.993, 5.548, 4.245], [10.549, 7.454, 9.223], [8.829, 3.949, 0.165], [5.371, 9.897, 4.823], [8.791, 2.544, 9.056], [12.482, 2.688, 1.581], [2.244, 6.183, 10.371], [2.829, 10.806, 2.509], [6.713, 6.21, 2.685], [0.397, 4.707, 4.528], [2.681, 10.069, 0.291], [4.317, 8.97, 2.931], [5.884, 6.292, 6.25], [0.612, 9.993, 2.932], [1.623, 11.876, 10.819], [10.1, 1.143, 4.03], [2.731, 5.293, 8.169], [2.917, 5.576, 1.558], [7.953, 9.5, 7.376], [0.635, 0.716, 6.392], [11.886, 5.208, 10.921], [2.194, 3.384, 2.086], [9.665, 0.803, 7.803], [2.13, 10.755, 8.812], [7.347, 3.497, 7.508]]}}, "run_times": ["melt and quenches on learned NEPs in LAMMPS, and an anneal on PET-MAD-S 1.6, 6 runs (108 to 112 atoms): 5,377 to 7,640 s each on 4 vCPUs (AMD EPYC).", "r²SCAN+rVV10 relaxation in VASP, 6 runs (108 to 112 atoms): 650 to 1,314 s each on 16 vCPUs (AMD EPYC).", "r²SCAN response to a field in VASP, 4 runs (108 to 112 atoms): 1,835 to 3,854 s each on 16 vCPUs (AMD EPYC, Intel Xeon).", "r²SCAN+rVV10 force constants in VASP, 4 runs (108 to 112 atoms): 859 to 1,162 s each on 16 vCPUs (AMD EPYC).", "r²SCAN+rVV10 elastic constants in VASP, 6 runs (108 to 112 atoms): 1,097 to 1,935 s each on 16 vCPUs (AMD EPYC).", "HSE06 levels in VASP, 4 runs (108 to 112 atoms): 122 to 246 s each on 16 vCPUs (AMD EPYC, Intel Xeon).", "r²SCAN optical spectrum in VASP, 4 runs (108 to 112 atoms): 466 to 1,139 s each on 16 vCPUs (AMD EPYC, Intel Xeon).", "r²SCAN response to a field in VASP (again, by damped steps, as the Born charges had missed their sum rule), 2 runs (108 to 112 atoms): 3,956 to 5,017 s each on 16 vCPUs (AMD EPYC, Intel Xeon)."]}